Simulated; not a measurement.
{"formula": "TiPdCuAu", "space_group": "I-4m2", "property": "Mössbauer parameters", "of": {"nucleus": "197Au"}, "method": {"name": "r²SCAN", "program": "dft", "known_error": "Those of linear gold(I) were 11 to 38% too small, and those of square-planar gold(III) up to 1.9 mm/s off, most of all where the measured one is near zero. These runs use the DFT code's usual PAW data, as the ground state did."}, "notes": ["The hyperfine field rests on the calculated magnetic order, leaves out its orbital and dipolar parts, which can be as large, and isn't given as a value. It has hardly been tested at this nucleus, and may be several times off.", "Spin–orbit coupling is left out, which can move the gradients at and beside Au. In our tests it moved some heavy elements' by next to nothing, and Bi's in Bi₂Se₃ by over half.", "The gradients are those of the magnetic state, whose order, uneven filling of the orbitals or slight distortion can give a site a gradient or an asymmetry that the structure's symmetry forbids.", "The line was fitted to shifts from −1.47 to +2.45 mm/s, so one outside that range may be further off.", "The remaining notes are on the crystal's structure and ground state.", "r²SCAN can give a metal moments that are too large, or that the real one lacks, and can choose the wrong order."], "caution": "The crystal's structure or ground state is in some doubt; see the notes after the results.", "structure": {"cell": {"a": 3.797, "c": 8.218}, "sites": [["Ti", "2a", 0, 0, 0], ["Pd", "2b", 0, 0, 0.5], ["Cu", "2c", 0, 0.5, 0.25], ["Au", "2d", 0, 0.5, 0.75]], "relaxed_in": "r²SCAN", "starting_structure": "a calculated one from the Alexandria database"}, "values": {"sites": {"Au": {"isomer_shift_mm_per_s": null, "quadrupole_splitting_mm_per_s": -1.32, "Vzz_1e21_V_per_m2": -12.4, "asymmetry": 0, "Vzz_axis": "along c", "contact_hyperfine_field_T": null}}}, "ground_state": {"method": "r²SCAN", "program": "dft", "energy_above_hull_meV_per_atom": 84, "magnetic_order": "ferromagnetic", "kind_of_order_is_decided_in_this_method": false}, "notes_on_the_results": {"notes": ["The parameters are for atoms at rest. Velocities are for the γ ray of 77.3 keV. The splitting has the sign of eQVzz, for the ground level's tabulated quadrupole moment Q of +547 mb (Stone, IAEA, INDC(NDS)-0833, 2021).", "At Au the isomer shift comes out as +3.92 mm/s.", "At Au the calculation gives a contact hyperfine field of +18.6 T, counted as positive along the crystal's net spin moment.", "By Löwdin's projections in the DFT code, Au's d orbitals hold 9.60 electrons, and dxy + dx²−y² − (dxz + dyz)/2 − dz² is +0.02, with z along the axis of Vzz. These counts move charge from anions to cations, so they compare only between sites with like neighbours, and to about 0.03 electron. A positive imbalance makes Vzz more positive, but uneven p orbitals, which aren't counted, often outweigh it.", "The isomer shift is against a source in Pt, from the density at the nucleus by a straight line that is fitted to the measured shifts of 12 sites. It misses those by nearly a fifth of their range, so the shift isn't given as a value.", "The remaining notes are on the crystal's structure and ground state.", "The magnetic order is undecided, since the lowest states are too close to rank with confidence."]}, "run_times": {"this_property": ["r²SCAN single point with electric field gradients (4 atoms, 18,000 k-points, spin-polarised): 3.0 min on 16 vCPUs (Intel Xeon).", "r²SCAN single point with electric field gradients on a coarser k-mesh as a check (4 atoms, 6,912 k-points, spin-polarised): 2.1 min on 4 vCPUs (Intel Xeon).", "r²SCAN single point (4 atoms, 3,888 k-points, spin-polarised): 2.0 min on 4 vCPUs (AMD EPYC).", "Together these used 65 vCPU-minutes."]}}